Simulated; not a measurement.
{"formula": "Mo3Te2Se7Br10", "space_group": "P-1", "property": "Bader charges", "method": {"name": "r²SCAN+rVV10, with Bader's analysis of the density", "program": "our DFT code", "known_error": "In our tests on over 100 crystals, our DFT code's and VASP's mean charges of an element differed by 0.01 e in the median, and by about 0.3 e at most, in perchlorates, where our DFT code's match a calculation with all the electrons."}, "notes": ["Sites are numbered by element in the order of the structure's list, and are given only where an element's atoms differ by 0.05 e or more.", "A Bader charge is not an oxidation state: in a salt it's usually smaller, and in an alloy it also counts how the atoms share the space.", "Our own script averages the atoms' charges, and gives any maximum of the density on a bond between two like atoms of a non-metal or metalloid to those atoms.", "The values leave out spin–orbit coupling.", "The remaining notes are on the crystal's structure and ground state.", "The gap in r²SCAN+rVV10 is typically 20 to 30% too narrow, by our tests."], "values": {"mean_charges_e": {"Mo": 1.13, "Te": 1.13, "Se": -0.2, "Br": -0.42}, "charges_of_unlike_sites_e": {"Mo1": 1.16, "Mo2": 1.16, "Mo3": 1.06, "Te1": 0.84, "Te2": 1.42, "Se1": -0.41, "Se2": -0.23, "Se3": -0.08, "Se4": -0.23, "Se5": -0.23, "Se6": -0.11, "Se7": -0.11, "Br1": -0.49, "Br2": -0.48, "Br3": -0.38, "Br4": -0.37, "Br5": -0.37, "Br6": -0.39, "Br7": -0.3, "Br8": -0.48, "Br9": -0.5, "Br10": -0.47}, "mean_basin_volumes_Å3": {"Mo": 13.2, "Te": 23.8, "Se": 28.4, "Br": 36.9}}, "structure": {"cell": {"a": 10.229, "b": 11.048, "c": 12.512, "alpha": 86.24, "beta": 85.34, "gamma": 75.78}, "sites": [["Mo", "2i", 0.1058, 0.0069, 0.1336], ["Mo", "2i", 0.1061, 0.0087, 0.352], ["Mo", "2i", 0.2974, 0.0947, 0.2231], ["Te", "2i", 0.3444, 0.3354, 0.2142], ["Te", "2i", 0.3675, 0.453, 0.633], ["Se", "2i", 0.0556, 0.2014, 0.2341], ["Se", "2i", 0.0908, 0.0462, 0.7408], ["Se", "2i", 0.118, 0.8116, 0.2551], ["Se", "2i", 0.2756, 0.1118, 0.0164], ["Se", "2i", 0.2752, 0.1176, 0.4329], ["Se", "2i", 0.3591, 0.9161, 0.096], ["Se", "2i", 0.3598, 0.9213, 0.3653], ["Br", "2i", 0.0859, 0.8514, 0.9818], ["Br", "2i", 0.0878, 0.8542, 0.5252], ["Br", "2i", 0.1133, 0.4935, 0.2071], ["Br", "2i", 0.1699, 0.5152, 0.5098], ["Br", "2i", 0.2599, 0.5889, 0.7908], ["Br", "2i", 0.2774, 0.2626, 0.7062], ["Br", "2i", 0.4072, 0.3766, 0.0201], ["Br", "2i", 0.4073, 0.6586, 0.2368], ["Br", "2i", 0.4438, 0.8919, 0.7886], ["Br", "2i", 0.4685, 0.6723, 0.5489]], "relaxed_in": "r²SCAN+rVV10", "starting_structure": "a measured one from the Crystallography Open Database"}, "ground_state": {"method": "r²SCAN+rVV10", "program": "our DFT code", "energy_above_hull_meV_per_atom": 1, "magnetic_order": "none"}, "notes_on_the_results": {"notes": ["The basins leave out 4% of the cell, where the density is under 0.001 electrons per bohr³."]}, "run_times": {"this_property": ["Our DFT code, r²SCAN+rVV10 single point with Bader charges (44 atoms, 32 k-points): 3.1 min on 16 vCPUs (Intel Xeon)."]}}